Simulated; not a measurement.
{"formula": "Cr3B2", "space_group": "P4/mbm", "property": "Raman spectrum", "method": {"name": "harmonic modes at Γ, from force constants by displacements in r²SCAN", "program": "The DFT code, with our own scripts for the modes and their symmetries", "known_error": "In our tests on 8 metals, half of 23 measured Raman lines were met within 2.1%, but three were 13 to 15% off."}, "notes": ["Only a few kinds of bond are examined in naming a mode's motion, so it may also stretch others.", "The lines' areas aren't calculated.", "The magnetic order has less symmetry than the atoms, and the modes are averaged over its domains, so any splitting that it causes is left out.", "Scattering by magnons is left out.", "The k-points can move a metal's low modes far: in our tests a denser mesh raised one by half in one metal, and made a large imaginary one real in another.", "The remaining notes are on the crystal's structure and ground state.", "r²SCAN puts the magnetic metals Cr, Fe and Co too low in energy beside many of their compounds, so one that has been made can seem unstable, most of all where that element is among its competing phases.", "r²SCAN can give a metal moments that are too large, or that the real one lacks, and can choose the wrong order."], "caution": "Some of these results are doubtful; see the notes after them.", "structure": {"cell": {"a": 5.561, "c": 2.874}, "sites": [["Cr", "2a", 0, 0, 0], ["Cr", "4h", 0.1766, 0.6766, 0.5], ["B", "4g", 0.3853, 0.8853, 0]], "relaxed_in": "r²SCAN", "starting_structure": "a calculated one, made by putting other elements into a structure from the Materials Project or the Crystallography Open Database and relaxing it with the learned potential PET-OMat"}, "values": {"lines_allowed_by_symmetry": 8, "strongest_line_cm-1": null, "strongest_line_percent_of_area": null, "strongest_line_efficiency_1e-9_per_cm_per_sr": null, "total_efficiency_1e-9_per_cm_per_sr": null, "lines": [{"frequency_cm-1": 212, "symmetry": "B1g", "kinetic_energy_and_motion": "Cr 98%"}, {"frequency_cm-1": 260, "symmetry": "A1g", "kinetic_energy_and_motion": "Cr 97%"}, {"frequency_cm-1": 269, "symmetry": "Eg", "kinetic_energy_and_motion": "Cr 97%"}, {"frequency_cm-1": 296, "symmetry": "B2g", "kinetic_energy_and_motion": "Cr 100%"}, {"frequency_cm-1": 551, "symmetry": "Eg", "kinetic_energy_and_motion": "B 97%; turns B₂ groups"}, {"frequency_cm-1": 609, "symmetry": "B1g", "kinetic_energy_and_motion": "B 98%; turns B₂ groups"}, {"frequency_cm-1": 713, "symmetry": "A1g", "kinetic_energy_and_motion": "B 97%; stretches B–B"}, {"frequency_cm-1": 781, "symmetry": "B2g", "kinetic_energy_and_motion": "B 100%; stretches B–B"}], "optical_modes_by_where_symmetry_allows_them": {"Raman": "2A1g + 2B1g + 2B2g + 2Eg", "infrared": "2A2u + 5Eu", "neither Raman nor infrared": "A1u + 2A2g + 2B1u"}}, "ground_state": {"method": "r²SCAN", "program": "dft", "energy_above_hull_meV_per_atom": 34, "magnetic_order": "ferrimagnetic"}, "notes_on_the_results": {"notes": ["In r²SCAN the crystal has no gap, so any laser would be in resonance.", "A separate calculation of its harmonic spectrum, by frozen waves, found no imaginary mode at its own wavevectors.", "The remaining notes are on the crystal's structure and ground state.", "In its magnetic order, a distortion shifts atoms by up to 0.01 Å, which is averaged out in the structure that is given."]}, "run_times": {"this_property": ["r²SCAN finite-difference Γ-point phonons with their ground state (20 atoms, 500 k-points, spin-polarised): 46 min on 16 vCPUs (AMD EPYC)."]}}